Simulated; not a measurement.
{"formula": "AgRhF7", "space_group": "Pnma", "property": "electric field gradients and quadrupole couplings", "method": {"name": "r²SCAN", "program": "dft", "known_error": "In our tests on 74 crystals, none a known magnet or with a U, 83 quadrupole couplings lay typically 10% from the measured ones, but small ones can be far off, and in four salts with nearly degenerate d orbitals Fe's Mössbauer splittings were mostly 1.6 to 3 times too large."}, "notes": ["The gradients are for atoms at rest. Vzz is the tensor's principal value of largest size. A site's number counts its element's sites in the structure's order.", "The gradients are those of the magnetic state, whose order, uneven filling of the orbitals or slight distortion can give a site a gradient or an asymmetry that the structure's symmetry forbids. Where it makes a site's atoms differ, the largest is given.", "The remaining notes are on the crystal's structure and ground state.", "r²SCAN can choose the wrong magnetic order, or give one to a crystal that really has none."], "caution": "The crystal's structure or ground state is in some doubt; see the notes after the results.", "values": {"sites": {"Ag": {"Vzz_1e21_V_per_m2": 16.4, "asymmetry": 0.01, "Vzz_axis": "towards a neighbouring F"}, "Rh": {"Vzz_1e21_V_per_m2": 18.0, "asymmetry": 0.03}, "F1": {"Vzz_1e21_V_per_m2": 14.8, "asymmetry": 0.1}, "F2": {"Vzz_1e21_V_per_m2": 14.8, "asymmetry": 0.05}, "F3": {"Vzz_1e21_V_per_m2": 21.8, "asymmetry": 0.2}, "F4": {"Vzz_1e21_V_per_m2": 19.4, "asymmetry": 0.29}, "F5": {"Vzz_1e21_V_per_m2": 17.3, "asymmetry": 0.1}}}, "structure": {"cell": {"a": 7.724, "b": 7.001, "c": 10.174}, "sites": [["Ag", "4c", 0.1489, 0.25, 0.2435], ["Rh", "4c", 0.307, 0.25, 0.5587], ["F", "4c", 0.0259, 0.25, 0.0149], ["F", "4c", 0.0928, 0.25, 0.6306], ["F", "4c", 0.4014, 0.25, 0.1898], ["F", "8d", 0.1182, 0.5631, 0.1808], ["F", "8d", 0.2385, 0.066, 0.4343]], "relaxed_in": "r²SCAN", "starting_structure": "a guess, made by putting other elements into another crystal's structure, and relaxing or resizing it with learned potentials"}, "ground_state": {"method": "r²SCAN", "program": "dft", "energy_above_hull_meV_per_atom": 0, "magnetic_order": "antiferromagnetic"}, "notes_on_the_results": {"notes": ["Among the atoms of Ag, Vzz lies along 2 different directions.", "By Löwdin's projections, Ag's d orbitals hold 9.35 electrons, and dxy + dx²−y² − (dxz + dyz)/2 − dz² is +0.55, with z along the axis of Vzz. These counts move charge from anions to cations, so they compare only between sites with like neighbours, and to about 0.03 electron. A positive imbalance makes Vzz more positive, but uneven p orbitals, which aren't counted, often outweigh it.", "The remaining notes are on the crystal's structure and ground state.", "Without a U, the gap in r²SCAN of a compound with moments on an open d shell can be several times too narrow.", "The ground state leaves out spin–orbit coupling, which is strong on Rh, and can change or remove the moments, and with them the order and any gap."]}, "run_times": {"this_property": ["r²SCAN single point with electric field gradients (36 atoms, 72 k-points, spin-polarised): 2.0 min on 16 vCPUs (AMD EPYC).", "r²SCAN single point (36 atoms, 72 k-points, spin-polarised): 2.4 min on 16 vCPUs (AMD EPYC).", "Together these used 69 vCPU-minutes."]}}